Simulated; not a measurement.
{"formula": "Pa2SnS6", "space_group": "C2/c", "property": "orbital make-up of the electronic states", "method": {"name": "r²SCAN+rVV10, with Löwdin's projections of the states", "program": "our DFT code", "known_error": "In our tests on 61 crystals, our DFT code and VASP agreed within 0.05 eV on a centre and 1 point on a share nine times in ten, but another choice of orbitals often changes a share by 10 to 60% of itself, and typically moves a centre by 0.1 eV, or by 0.3 for an early metal's d and 0.7 for a metal's p."}, "notes": ["Our DFT code projects the states on free atoms' orbitals, made orthogonal by Löwdin's method, and our own script averages over energy, so counts and shares are approximate.", "A shell's centre is the mean energy of the middle 80% of its filled states, over all its element's atoms, and its marks are the means around their 10% and 90% points. Its count includes its share of the bonds, so a formally empty shell has one too.", "Energies are from the valence-band top, and states are counted down to −12 eV, or −17 for Pa 6d, Sn 5s, Sn 5p and S 3p. A shell may have gaps between its marks, so its centre is a mean and needn't be a level. Weight in a distant band can pull a mark far out, and the centre too.", "In reality the 5f states of Pa are much changed by spin–orbit coupling and by correlation, which are left out, so their figures are only a rough guide.", "The shares of the highest filled and the lowest empty state are means over any states that are degenerate with them. Those within 0.3 eV can differ, since a flatter band nearby can outweigh that state.", "The rest of the states lies in shells that aren't named, such as most elements' outer s, or in no orbital, as between the atoms. Most metals' empty p shells aren't projected on, so their neighbours' counts and shares take in part of that weight.", "The d shell of Pa is wide enough to take in part of the neighbours' states, so its weight in the filled states can be too high.", "These states are calculated without spin–orbit coupling, which would split Sn 5p.", "The remaining notes are on the crystal's structure and ground state.", "Few compounds of Pa have been made, so a missing competing phase is likelier than usual.", "The gap in r²SCAN+rVV10 is typically 20 to 30% too narrow, by our tests.", "With spin–orbit coupling a gap in r²SCAN+rVV10 is usually too narrow, so it needn't be nearer the real one than the gap without."], "caution": "The crystal's structure or ground state is in some doubt; see the notes after the results.", "values": {"filled_shells": {"Pa 6d": {"electrons_per_atom": 2.7, "centre_eV": null, "lower_mark_eV": null, "upper_mark_eV": -1.4}, "Pa 5f": {"electrons_per_atom": 1.6, "centre_eV": -1.41, "lower_mark_eV": -3.6, "upper_mark_eV": -0.5}, "Sn 5s": {"electrons_per_atom": 1.9, "centre_eV": -4.84, "lower_mark_eV": -8.3, "upper_mark_eV": -0.3}, "Sn 5p": {"electrons_per_atom": 1.5, "centre_eV": null, "lower_mark_eV": null, "upper_mark_eV": -1.7}, "S 3p": {"electrons_per_atom": 4.4, "centre_eV": -2.04, "lower_mark_eV": -3.7, "upper_mark_eV": -0.8}}, "shares_within_0.3_eV_of_the_valence_band_top_percent": {"S 3p": 50, "Pa 5f": 22, "Sn 5s": 20, "Pa 6d": 4, "Sn 5p": 1, "the rest": 3}, "shares_within_0.3_eV_of_the_conduction_band_bottom_percent": {"Pa 5f": 91, "Pa 6d": 3, "S 3p": 2, "Sn 5p": 1, "the rest": 2}, "shares_of_the_highest_filled_state_percent": {"S 3p": 45, "Pa 5f": 27, "Sn 5s": 22, "Pa 6d": 2, "Sn 5p": 1, "the rest": 3}, "shares_of_the_lowest_empty_state_percent": {"Pa 5f": 90, "Sn 5p": 5, "Pa 6d": 2, "S 3p": 1, "the rest": 2}}, "structure": {"cell": {"a": 13.001, "b": 12.066, "c": 6.836, "beta": 108.73}, "sites": [["Pa", "8f", 0.2292, 0.0866, 0.4553], ["Sn", "4e", 0, 0.6149, 0.25], ["S", "8f", 0.1324, 0.4522, 0.1569], ["S", "8f", 0.1279, 0.0762, 0.063], ["S", "8f", 0.1364, 0.2547, 0.5718]], "relaxed_in": "r²SCAN+rVV10", "starting_structure": "a calculated one from the Alexandria database"}, "ground_state": {"method": "r²SCAN+rVV10", "program": "our DFT code", "energy_above_hull_meV_per_atom": 89, "magnetic_order": "none"}, "notes_on_the_results": {"notes": ["Part of Pa 6d lies far down, among the s bands, which pull its lower mark down to −12.0 eV, and can pull its centre too, which comes out at −4.17 eV, so neither is given as a value.", "Part of Sn 5p lies far down, among the s bands, which pull its lower mark down to −12.0 eV, and can pull its centre too, which comes out at −4.25 eV, so neither is given as a value.", "The remaining notes are on the crystal's structure and ground state.", "The crystal's relaxation moved far from the starting structure."]}, "run_times": {"this_property": ["Our DFT code, r²SCAN+rVV10 single point with density of states (18 atoms, 36 k-points, 441-point k-mesh for the density of states): 44 s on 16 vCPUs (Intel Xeon)."]}}